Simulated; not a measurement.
{"material": "amorphous Ni₈₂P₁₃Al₅", "nominal_atomic_percent": {"Al": 5.0, "Ni": 82.0, "P": 13.0}, "how_its_cells_were_made": "The learned potential PET-MAD-S 1.6 cooled 6 melts of about 100 atoms (starting temperature 1500 to 1700 K) at 17 to 19 K/ps, with its pressure corrected to DFT's, to 45% of their starting temperature, and then to 300 K in a few ps. VASP, in r²SCAN at one k-point, with collinear spin from a ferromagnetic start, then relaxed each glass's atoms and volume at 0 K. So fast a quench leaves more disorder than a real glass has, and the composition may really crystallise or unmix.", "cell": "Number 4 of 6. One cell's values scatter about the glass's.", "atoms_in_the_cell": {"Al": 5, "Ni": 82, "P": 13}, "structure": {"method": "A learned potential's quench, relaxed in r²SCAN by VASP.", "cubic_cell_side_angstrom": 10.281, "positions_angstrom": {"Al": [[1.89, 9.79, 0.76], [0.45, 2.92, 4.41], [6.38, 6.26, 7.57], [6.43, 0.7, 0.97], [9.19, 7.04, 0.2]], "Ni": [[3.18, 6.43, 1.9], [4.27, 8.17, 3.44], [4.8, 2.48, 4.5], [2.09, 5.76, 9.73], [2.67, 1.89, 0.86], [1.27, 2.35, 6.68], [6.13, 7.89, 9.43], [7.05, 1.8, 3.13], [8.25, 5.23, 1.68], [9.71, 2.74, 8.2], [9.39, 1.19, 6.26], [5.59, 0.05, 3.44], [4.35, 9.0, 8.17], [6.44, 8.59, 7.0], [9.22, 3.44, 0.27], [7.78, 9.72, 2.48], [0.34, 7.23, 4.87], [6.28, 0.02, 8.8], [3.74, 7.93, 6.11], [2.01, 9.29, 8.79], [5.27, 0.6, 6.29], [9.87, 9.34, 1.47], [3.51, 0.13, 2.3], [1.09, 0.5, 4.89], [8.46, 3.31, 5.26], [9.95, 5.2, 8.93], [1.17, 3.48, 9.79], [0.04, 4.51, 6.29], [8.33, 9.9, 7.69], [0.69, 7.33, 8.61], [8.89, 3.28, 2.76], [9.73, 5.18, 3.82], [8.24, 1.24, 9.53], [7.21, 5.52, 9.81], [7.86, 9.24, 0.08], [3.48, 10.11, 4.62], [5.1, 4.51, 0.8], [7.17, 7.38, 1.49], [0.38, 1.26, 10.24], [9.6, 9.28, 4.11], [2.84, 6.39, 4.39], [6.14, 4.1, 6.01], [7.49, 10.23, 5.22], [3.98, 2.77, 7.07], [5.48, 6.16, 2.9], [8.13, 5.75, 5.58], [6.61, 4.11, 3.53], [1.71, 4.58, 3.2], [7.08, 8.13, 3.9], [7.01, 3.16, 1.15], [1.76, 6.42, 6.61], [9.97, 9.36, 9.37], [2.62, 2.24, 3.28], [9.18, 1.21, 3.89], [4.48, 5.98, 9.2], [4.06, 4.2, 2.96], [8.86, 1.29, 1.52], [4.14, 0.13, 10.25], [0.35, 5.23, 1.18], [1.73, 8.66, 3.13], [2.7, 4.21, 1.11], [4.04, 5.45, 6.87], [8.11, 4.47, 7.55], [0.9, 0.71, 2.54], [9.31, 7.36, 2.68], [8.54, 8.11, 5.94], [3.56, 3.7, 9.33], [7.21, 1.99, 7.4], [5.44, 2.23, 9.75], [1.17, 7.56, 0.83], [2.67, 0.16, 6.85], [0.3, 9.16, 6.76], [3.52, 8.0, 0.05], [5.77, 6.7, 5.33], [2.59, 4.02, 5.35], [8.38, 7.49, 8.32], [4.8, 2.18, 1.93], [0.71, 2.89, 1.83], [5.36, 8.91, 1.46], [5.68, 4.11, 8.32], [1.96, 4.32, 7.76], [2.37, 1.58, 8.81]], "P": [[4.57, 4.97, 4.81], [2.97, 7.26, 8.23], [7.46, 3.3, 9.26], [1.9, 8.71, 5.33], [9.79, 6.52, 6.93], [6.76, 2.01, 5.28], [7.63, 6.1, 3.52], [5.21, 6.74, 0.82], [1.08, 6.57, 2.83], [5.46, 8.96, 5.12], [4.39, 0.97, 8.26], [2.91, 1.8, 5.37], [0.46, 0.69, 8.02]]}}, "density": {"method": "The volume that VASP's r²SCAN gave after the learned potential's quench.", "known_error": "Against 31 measured amorphous metals it was 3% high on average, and its root-mean-square error in a change was 9%.", "g_per_cm3": 8.18}}